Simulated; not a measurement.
{"fragment": "SiH2CH3", "formula": "SiCH5", "covered_by": "Br*, 8 in the cell, or 6.4 a nm²", "face": "tetragonal WSi₂(112)", "about": "Part of a network of reactions for the thermal atomic layer deposition of WSi2 on itself. The slab was cut from the crystal at rev-vdW-DF2's lattice (a = 3.226, c = 7.858 Å), and is 8.4 Å thick, with its lowest 57% of atoms held and Si outermost. In rev-vdW-DF2 it had the lowest surface energy of 19 endings of 9 low-index faces that aren't polar, each in its smallest cell, at chemical potentials midway between those of the film's equilibria with its two neighbouring solids. In rev-vdW-DF2's tests of this slab with Cl, CO and an adatom, a finer k-mesh than the energies' moved an energy of adsorption by up to 0.005 eV (0.3%), a wider cell (where the site was the same) by 0.04 eV (2.4%), and more held layers by 0.09 eV (5.5%), where the percentages are of those energies' mean size. Its outer atoms shift off their symmetric places, in patterns that lie within 0.02 eV a cell of one another. The film is taken to be this form of the crystal, though it may grow in another, or be amorphous.", "method": "Plane-wave PAW DFT in our DFT code. rev-vdW-DF2 made the structures and vibrations, from starts that learned potentials proposed, and r²SCAN+rVV10, optB88-vdW and RPBE are single points on those structures. optB88-vdW is close kin to rev-vdW-DF2, so their agreement shows little. RPBE has no dispersion, so it binds large fragments too weakly, to the slab and to each other. A star marks what is adsorbed. Energies are electronic, with no zero-point energy unless they say so. PET-MAD ran with D3 dispersion. The slab is W24Si60, with its lowest 48 atoms held, in a cell of 1.24 nm² by 27.5 Å, with a dipole correction. Its k-mesh is 2×2 shifted for structures and 3×3 for energies, which are extrapolated from a Gaussian smearing of 0.2 eV. Each energy had a search for lower electronic states. rev-vdW-DF2's also tested for a magnet, and the other methods have spin only where it found one. In a bond or a structure the slab's atoms are marked (s) and the layer's (l), and z is from the slab's highest atom under the layer alone. Atoms count as bonded within 1.22 times the sum of their covalent radii plus 0.1 Å, and hollows of different stacking aren't told apart. Wavenumbers are with the slab held still, so by the reduced mass the stretch of a bond to one of its atoms is too low, by up to about half where that atom is much the lighter. The layer is held still too, so the stretch of a heavy atom's bond to one of its light atoms can be several times too low. The layer's copies are spectators, and whatever the equation names is added to them. Every structure has that same count, which stay whole on the slab but are arranged anew, and its energy is taken against the layer alone, as its own search arranged it, which needn't be the lowest way. What is added can squeeze the spectators into the rest of a small cell, which can cost more than on a wide face at this coverage. Only a metal atom that is added, bare or in a complex, may bond to spectators, and not if one of its ligands is their like. Any other bond to one counts as another species, and so as another step. Whether such a layer would form, or last at a process's temperature, isn't tested here.", "the_layer_alone_in_rev-vdW-DF2": {"copies_by_their_bonds": {"Br to 1 Si": 6, "Br to 1 Si and 1 W": 2}, "it_rebuilds_the_face": "It moves atoms of the slab by up to about 0.9 Å."}, "known_errors": ["Against 9 binding energies of H, O and small molecules on Ru, Rh and Ir, derived from measurements, the mean absolute error was 0.33 eV (29% of the mean size) in rev-vdW-DF2, 0.49 (43%) in r²SCAN+rVV10, 0.33 (29%) in optB88-vdW and 0.29 (25%) in RPBE. In rev-vdW-DF2, all of them were too strong. RPBE's error is mostly that of NH₃ and two alkanes, which it binds too weakly or not at all. In rev-vdW-DF2, 7 differences between them of over 0.2 eV (0.61 on average) were 25% off, and 100% had the right sign. So rev-vdW-DF2 missed our pass mark (0.2 eV and 25%, with differences under 50% off and 85% right in sign). Trends between faces are barely tested. No measured case had a halogen, a precursor or a large ligand, or was on Mo or a compound.", "That check is of clean faces. Among spectators only two values were checked, water's binding among O on Ru and CO's barrier to burning among O on Rh (with 0.44 of a layer, against the measured 0.5), and the mean absolute error was 0.18 eV (20% of the mean size) in rev-vdW-DF2, 0.33 (37%) in r²SCAN+rVV10, 0.18 (21%) in optB88-vdW and 0.27 (30%) in RPBE. These are too few for a pass.", "A lower arrangement may exist. A fragment that is no step's reactant has seldom had such a start.", "Of 161 random states and tops on covered faces, a search twice as long from another seed found one lower by over 0.1 eV for 29 (18%), by 1.12 eV at most, and only a higher one for 25. It found one for 1 of the 2 that had none.", "In 14 random cases with no spin in the narrower cells, VASP's r²SCAN+rVV10 gave the saddles' heights over their two ends within 0.008 eV of this program's on average (1.0% of their mean size), and 0.04 eV at worst."], "search": "The learned potential PET-MAD relaxed 124 starts, and then 128 changes to the lowest. Some were set aside, as it bonded to a spectator (26 starts); a spectator rose out of contact with the slab (6 starts); one of the slab's atoms left its site (1 start); it broke up (1 start). Another learned potential relaxed the lowest again. DFT relaxed 3 of the proposed structures.", "reaction": "CH4(g) + SiH4(g) → SiH2CH3* + 1.5 H2(g)", "its_energy_eV": {"covered": {"rev-vdW-DF2": 0.0, "r²SCAN+rVV10": -0.03, "optB88-vdW": 0.01, "RPBE": 1.29, "range": "1.32 eV, 397% of their mean size (0.04 eV without RPBE)", "signs": "too near zero to tell"}, "clean": {"rev-vdW-DF2": -0.67, "r²SCAN+rVV10": -0.72, "optB88-vdW": -0.7, "RPBE": -0.2}}, "rise_from_the_clean_face_eV": {"rev-vdW-DF2": 0.67, "r²SCAN+rVV10": 0.69, "optB88-vdW": 0.72, "RPBE": 1.49, "range": "0.82 eV, 92% of their mean size (0.05 eV without RPBE)", "signs": "agree"}, "in_rev-vdW-DF2": {"bonded": "Si to 1 Si and 1 W; H to 1 Si", "bonded_on_the_clean_face": "Si to 1 Si", "bonds_to_the_slab_Å": {"Si5–W(s)": [2.59], "Si5–Si(s)": [2.72], "H6–Si(s)": [1.66]}, "own_bonds_Å": {"C1–H2": 1.1, "C1–H3": 1.09, "C1–H4": 1.1, "C1–Si5": 1.9, "Si5–H6": 1.71, "Si5–H7": 1.51}, "bader_charge_e": -0.22, "bader_charges_e": {"C1": -0.71, "H2": 0.03, "H3": 0.03, "H4": 0.03, "Si5": 1.69, "H6": -0.67, "H7": -0.63}, "work_function_eV": {"the_layer_alone": 5.37, "with_it": 5.14}, "wavenumbers_cm-1": "123 168 196 208 250 300 520 647 731 753 807 883 1121 1228 1393 1406 1419 2039 2952 3027 3061", "to_the_nearest_spectators_Å": ["H2–Br(l) 2.64", "H6–Br(l) 3.17", "H7–Br(l) 3.23"], "structure_Å": "C1 0.00 0.00 2.70; H2 1.04 0.28 2.90; H3 -0.07 -1.09 2.64; H4 -0.62 0.34 3.55; Si5 -0.67 0.89 1.17; H6 0.52 2.11 1.18; H7 -1.73 1.81 1.73; W(s) -0.83 0.20 -1.32; Si(s) -1.58 2.60 -0.75; Si(s) 1.99 1.94 0.43; Br(l) 3.16 1.76 2.37; Br(l) 0.95 5.07 2.24; Br(l) -2.70 4.86 2.17"}, "doubts": ["Some of these results are doubtful; see the notes after them."], "notes_on_the_results": {"doubts": ["SiH2CH3*, with the layer, moves an atom of the slab by about 1.19 Å, so it doesn't simply lie on the face as that was cut.", "In rev-vdW-DF2 1 of 5 starts of SiH2CH3* on the clean face didn't stay as they were. The lowest of those became SiHCH3* + H*, 0.37 eV below the given state, which may be short-lived."]}, "run_times": ["a search for a fragment's layers with the learned potential PET-MAD (100 atoms): 1,198 s on 16 vCPUs (AMD EPYC).", "anneals by molecular dynamics, and relaxations with a learned potential, and not DFT (92 atoms): 98 s on one shared H100.", "relaxations with a learned potential, and not DFT, 2 runs (92 to 99 atoms): 2 s each on one shared H100.", "rev-vdW-DF2 relaxation of a slab in our DFT code, 8 runs (92 to 99 atoms): 66 to 221 s each on 16 vCPUs (AMD EPYC, Intel Xeon).", "rev-vdW-DF2 single point on a slab in our DFT code, with a search for lower electronic states, 4 runs (92 to 99 atoms): 29 to 357 s each on 16 vCPUs (AMD EPYC, Intel Xeon).", "a search for a fragment's poses with the learned potential PET-MAD (91 atoms): 167 s on 16 vCPUs (AMD EPYC).", "a search for a fragment's poses among spectators with the learned potential PET-MAD (99 atoms): 916 s on 16 vCPUs (Intel Xeon).", "r²SCAN+rVV10 single point on a slab in our DFT code, with a search for lower electronic states, 2 runs (92 to 99 atoms): 132 to 214 s each on 16 vCPUs (AMD EPYC, Intel Xeon).", "optB88-vdW single point on a slab in our DFT code, with a search for lower electronic states, 2 runs (92 to 99 atoms): 37 to 75 s each on 16 vCPUs (AMD EPYC, Intel Xeon).", "RPBE single point on a slab in our DFT code, with a search for lower electronic states, 2 runs (92 to 99 atoms): 43 to 48 s each on 16 vCPUs (AMD EPYC, Intel Xeon).", "rev-vdW-DF2 force constants of an adsorbate by finite differences in our DFT code, 2 runs (99 atoms): 351 to 1,200 s each on 16 vCPUs (AMD EPYC, Intel Xeon)."]}